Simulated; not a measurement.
{"material": "amorphous Si₄₅Al₄₂Hf₁₃ oxide", "nominal_atomic_percent": {"Al": 15.05, "Hf": 4.66, "O": 64.16, "Si": 16.13}, "how_its_cells_were_made": "The learned potential PET-MAD-S 1.6 cooled 6 melts of about 100 atoms (starting temperature 3500 to 4200 K) at 77 to 93 K/ps, with its pressure corrected to DFT's, to 45% of their starting temperature, and then to 300 K in a few ps. VASP, in r²SCAN+rVV10 without spin, then relaxed each glass's atoms and volume at 0 K. Springs kept the hot anions from pairing. So fast a quench leaves more disorder than a real glass has, and the composition may really crystallise or unmix.", "cells": 6, "density": {"method": "The volume that VASP's r²SCAN+rVV10 gave after the learned potential's quench.", "known_error": "It was 4% from the measured density (root mean square) in 45 oxide glasses and dense films.", "g_per_cm3": 3.55}, "thermal_conductivity": {"method": "Calculated by the harmonic theory of Allen and Feldman, in r²SCAN+rVV10 without spin, by our plane-wave PAW DFT code. That relaxed each cell's atoms again at its volume, to 0.003 eV/Å, and found its force constants by perturbation theory, at 500 eV and Γ. They were interpolated to 4×4×4 wavevectors, with the long-ranged forces of the Born charges. A mode's diffusivity sums its couplings to the others by the heat flux, and we gave that sum's delta function a Gaussian's standard deviation of 1.4 to 1.5 meV, which is four spacings of the lower half of the modes. The modes have Bose–Einstein statistics, and the structure is frozen at every temperature. Anharmonicity, the long free paths of sound waves, any electrons' heat and a film's interfaces are left out.", "known_error": "It usually reads low, and it failed its check on films. For about 55 bulk oxide glasses at room temperature, it gave a median 0.8 of the measured value, and 0.65 to 1.1 for eight in ten. About a quarter of those were measured as diffusivities, which we multiplied by our own heat capacities. For 19 oxide and nitride films the median was 0.8 too, but that range was 0.5 to 1.6, and it predicted the changes between one laboratory's films no better than assuming none. In–Zn and In–Ga–Zn oxides read 0.45 to 0.75, and no oxide of Hf or Zr could be checked. Other temperatures are nearly unchecked, and the cold values can be much lower still, as Si₃N₄'s was at 100 K.", "numerical_tests": "In tests on three to fourteen oxide cells each, other k-points, a higher cutoff or HSE06 moved the value at 300 K by under 2%. Twice the atoms moved Al₂O₃'s by 2%, and SiO₂'s by −1 ± 8%. VASP's force constants, with our own sum, agreed within 3% in two cells.", "cautions": ["Some of these results are doubtful; see the notes after them."], "at_300_k_w_per_m_k": 0.854, "its_standard_error_over_the_cells": 0.02, "by_cell_at_300_k_w_per_m_k": {"1": 0.899, "2": 0.853, "3": 0.868, "4": 0.785, "5": 0.862, "6": 0.856}, "thermal_diffusivity_at_300_k_mm2_per_s": 0.415, "by_temperature_w_per_m_k": {"100 K": 0.386, "150 K": 0.561, "200 K": 0.689, "250 K": 0.783, "300 K": 0.854, "400 K": 0.948, "500 K": 1.01, "600 K": 1.04}, "notes_on_the_results": {"cautions": ["In cell 5, some interpolated modes away from Γ are imaginary, and are left out."]}}, "minimum_thermal_conductivity": {"method": "Cahill and Pohl's formula, for comparison, with the speeds of sound from Voigt's averages of VASP's r²SCAN+rVV10 elastic constants. For those a learned potential proposed how the ions follow a strain.", "known_error": "For about 75 oxides and nitrides, the value at 300 K was a median 1.0 times the measured one, and 0.7 to 1.6 for eight in ten. Such cells' Young's moduli average about a fifth under the measured ones, so the speeds are probably a tenth low.", "longitudinal_and_transverse_speeds_km_per_s": [5.78, 3.32], "at_300_k_w_per_m_k": 1.1, "at_high_temperature_w_per_m_k": 1.3}, "thermodynamics": {"method": "Our harmonic sums over the same r²SCAN+rVV10 modes of our DFT code, at constant volume.", "known_error": "They weren't checked against measurements. They leave out anharmonicity, expansion, the glass transition and the configurational entropy.", "heat_capacity_j_per_g_k": {"100 K": 0.202, "150 K": 0.324, "200 K": 0.427, "250 K": 0.513, "300 K": 0.582, "400 K": 0.682, "500 K": 0.747, "600 K": 0.79}, "vibrational_entropy_at_300_k_j_per_k_and_mole_of_atoms": 14.8, "zero_point_energy_mev_per_atom": 94.0}, "vibrations": {"method": "Our sums over the same harmonic r²SCAN+rVV10 modes and Allen–Feldman diffusivities of our DFT code, with the cells pooled. A participation ratio is 1 where all atoms share a mode's energy equally.", "known_error": "They weren't checked against measurements. In four cells of various glasses, VASP's wavenumbers agreed within about 5 cm⁻¹ (root mean square). So small a cell describes the lowest band poorly, and overstates a localised mode's participation ratio.", "columns": ["per cent of the modes", "their mean diffusivity in mm²/s", "per cent of the conductivity at 300 K", "their mean participation ratio at Γ", "per cent of the infrared intensity at Γ, by the Born charges of every cell"], "by_wavenumber_per_cm": {"0 to 100": [5.5, 0.729, 15.1, 0.23, 0.3], "100 to 200": [12.5, 0.528, 23.9, 0.41, 1.7], "200 to 300": [13.5, 0.467, 21.3, 0.45, 3.5], "300 to 400": [13.3, 0.401, 16.2, 0.45, 7.4], "400 to 500": [11.5, 0.323, 9.7, 0.42, 9.8], "500 to 600": [9.3, 0.278, 5.8, 0.37, 9.0], "600 to 700": [7.2, 0.245, 3.2, 0.29, 9.3], "700 to 800": [7.1, 0.209, 2.1, 0.26, 10.6], "800 to 900": [4.9, 0.178, 1.0, 0.14, 12.0], "900 to 1000": [5.3, 0.148, 0.7, 0.13, 11.3], "1000 to 1100": [5.3, 0.166, 0.6, 0.12, 13.1], "1100 to 1200": [3.9, 0.222, 0.4, 0.09, 10.4], "1200 to 1300": [0.7, 0.151, 0.0, 0.04, 1.6]}}, "dielectric_response": {"method": "Perturbation theory in r²SCAN+rVV10 by our DFT code, on a shifted 2×2×2 mesh, with the ions' part from the harmonic modes at Γ. One soft mode can dominate that part in a cell, so these are medians over every cell.", "known_error": "These weren't themselves checked against measurements. In 356 oxide cells both constants were a median 2% above those of a method in VASP, whose static constant erred by about 25% against measured oxides. That one was 1.6 to 1.8 times too high for five of nine films with much La or Zr, and only 0.4 to 0.6 of the four highest measured constants, those of Nb₂O₅, SrTa₂O₆, LaLuO₃ and a bismuth borate.", "electronic_dielectric_constant": 2.68, "static_dielectric_constant": 7.33, "mean_born_charges_e": {"Al": 2.79, "Hf": 4.37, "O": -1.8, "Si": 3.26}}, "run_times": ["r²SCAN+rVV10 relaxation, perturbation theory with a field and Allen–Feldman sums in our DFT code, 6 runs (98 to 103 atoms): 389 to 482 s each on 16 vCPUs (AMD EPYC)."]}